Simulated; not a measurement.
{"formula": "C13H14O3S", "space_group": "P-1", "property": "orbital make-up of the electronic states", "method": {"name": "r²SCAN+rVV10, with Löwdin's projections of the states", "program": "our DFT code", "known_error": "In our tests on 61 crystals, our DFT code and VASP agreed within 0.05 eV on a centre and 1 point on a share nine times in ten, but another choice of orbitals often changes a share by 10 to 60% of itself, and typically moves a centre by 0.1 eV, or by 0.3 for an early metal's d and 0.7 for a metal's p."}, "notes": ["Our DFT code projects the states on free atoms' orbitals, made orthogonal by Löwdin's method, and our own script averages over energy, so counts and shares are approximate.", "A shell's centre is the mean energy of the middle 80% of its filled states, over all its element's atoms, and its marks are the means around their 10% and 90% points. Its count includes its share of the bonds, so a formally empty shell has one too.", "What a shell has below the lowest energy that is counted, as in the 2s bands of N, O and F, is left out, so its count can be short.", "Energies are from the valence-band top, and states are counted down to −12 eV. A shell may have gaps between its marks, so its centre is a mean and needn't be a level. Weight in a distant band can pull a mark far out, and the centre too.", "The shares of the highest filled and the lowest empty state are means over any states that are degenerate with them. Those within 0.3 eV can differ, since a flatter band nearby can outweigh that state.", "The rest of the states lies in shells that aren't named, such as most elements' outer s, or in no orbital, as between the atoms.", "The remaining notes are on the crystal's structure and ground state.", "In a crystal of molecules, the gap in r²SCAN+rVV10 was typically 35 to 45% narrower than by G₀W₀ in our tests."], "structure": {"cell": {"a": 7.021, "b": 9.432, "c": 9.96, "alpha": 112.93, "beta": 94.37, "gamma": 104.04}, "sites": [["C", "2i", 0.0898, 0.2319, 0.4132], ["C", "2i", 0.1186, 0.2839, 0.6822], ["C", "2i", 0.1421, 0.345, 0.5758], ["C", "2i", 0.1782, 0.39, 0.8317], ["C", "2i", 0.1809, 0.3721, 0.9687], ["C", "2i", 0.2217, 0.5119, 0.6209], ["C", "2i", 0.2585, 0.555, 0.8726], ["C", "2i", 0.2616, 0.5232, 0.0804], ["C", "2i", 0.2737, 0.198, 0.3495], ["C", "2i", 0.2806, 0.6203, 0.7702], ["C", "2i", 0.2671, 0.087, 0.9105], ["C", "2i", 0.3088, 0.5841, 0.243], ["C", "2i", 0.3734, 0.1099, 0.4149], ["H", "2i", -0.0168, 0.1183, 0.397], ["H", "2i", 0.0184, 0.2831, 0.3495], ["H", "2i", 0.0534, 0.1558, 0.6482], ["H", "2i", 0.2304, 0.1221, 0.2296], ["H", "2i", 0.2364, 0.5591, 0.5374], ["H", "2i", 0.2403, 0.6791, 0.2964], ["H", "2i", 0.1986, 0.961, 0.8867], ["H", "2i", 0.2518, 0.4855, 0.2743], ["H", "2i", 0.2954, 0.0972, 0.8081], ["H", "2i", 0.3401, 0.7486, 0.8024], ["H", "2i", 0.3845, 0.3086, 0.3629], ["H", "2i", 0.3817, 0.9341, 0.5497], ["H", "2i", 0.4073, 0.1352, 0.9897], ["H", "2i", 0.4708, 0.6336, 0.2833], ["O", "2i", 0.2857, 0.0258, 0.4727], ["O", "2i", 0.3076, 0.6366, 0.0242], ["O", "2i", 0.4376, 0.8718, 0.5972], ["S", "2i", 0.0878, 0.1921, 0.9857]], "relaxed_in": "r²SCAN+rVV10", "starting_structure": "a measured one from the Crystallography Open Database"}, "values": {"filled_shells": {"C 2p": {"electrons_per_atom": 2.7, "centre_eV": -5.14, "lower_mark_eV": -8.9, "upper_mark_eV": -1.4}, "H 1s": {"electrons_per_atom": 0.6, "centre_eV": -5.67, "lower_mark_eV": -10.0, "upper_mark_eV": -3.2}, "O 2p": {"electrons_per_atom": 4.4, "centre_eV": -5.13, "lower_mark_eV": -9.2, "upper_mark_eV": -2.2}, "S 3p": {"electrons_per_atom": 4.0, "centre_eV": -2.57, "lower_mark_eV": -6.5, "upper_mark_eV": -0.1}}, "shares_within_0.3_eV_of_the_valence_band_top_percent": {"C 2p": 58, "S 3p": 33, "H 1s": 4, "O 2p": 3, "the rest": 2}, "shares_within_0.3_eV_of_the_conduction_band_bottom_percent": {"C 2p": 82, "O 2p": 6, "H 1s": 6, "S 3p": 1, "the rest": 6}, "shares_of_the_highest_filled_state_percent": {"C 2p": 55, "S 3p": 35, "H 1s": 4, "O 2p": 4, "the rest": 2}, "shares_of_the_lowest_empty_state_percent": {"C 2p": 81, "O 2p": 7, "H 1s": 5, "S 3p": 1, "the rest": 6}}, "ground_state": {"method": "r²SCAN+rVV10", "program": "our DFT code", "energy_above_hull_meV_per_atom": 151, "magnetic_order": "none"}, "notes_on_the_results": {"notes": ["The remaining notes are on the crystal's structure and ground state.", "Its volume ends 6% smaller than in the measured structure from which it began. The calculation leaves out thermal and zero-point expansion."]}, "run_times": {"this_property": ["Our DFT code, r²SCAN+rVV10 single point with density of states (62 atoms, 36 k-points, 378-point k-mesh for the density of states): 4.0 min on 16 vCPUs (Intel Xeon)."]}}